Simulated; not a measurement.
{"material": "amorphous Al₀.₉Y₀.₁O₀.₉₁N₀.₃₉ on 4H-SiC", "family": "amorphous insulators on GaN and silicon carbide", "design": {"channel": "4H-SiC", "host": "Al", "guest": "Y", "share": 0.1, "nitrogen": 0.3}, "what": "one cell of amorphous Al₀.₉Y₀.₁O₀.₉₁N₀.₃₉", "formula": "Al50Y6N22O51", "method": "Quenched from the melt with the learned potential PET-MAD, which also gave the vibrations, and relaxed with its cell in r²SCAN (our DFT code). The gap with vibrations is from one snapshot, so its difference from the gap at rest is noisy. A gap is at Γ. It passes over one filled level for every 20 anions, and up to as many empty ones that are spread over fewer than ten atoms. Our DFT code is version 0.2.0, and VASP is version 6.6.1, in our patched build r10. PET-MAD gives forces in two ways, as the gradient of its energy and by a quicker direct prediction, which needn't agree with it. This cell was quenched with the gradient, and the glasses in the method's own check against measurements with the direct forces. The optical permittivity is from r²SCAN in VASP.", "check_against_measurements": {"summary": "Barriers for holes were compared with 18 photoemission values from three groups, mostly of simple oxides on GaN. A change of insulator within one group's values was 0.63 eV off, against 1.03 eV for predicting no change, but among the metal oxides alone it was hardly better than predicting no change. Barriers for electrons failed the same check (1.6 eV off, no better than no change), and oxynitrides, the interface's own dipole and the other properties are unchecked.", "properties": {"barrier for holes": {"bar": "missed, with an error in a change of 0.63 eV, where 0.5 was allowed and predicting no change gives 1.03", "least_change_taken_as_resolved": "0.65 eV"}}, "failed": {"barrier for electrons": "an error in a change of 1.63 eV, against a bar of 0.50 and 1.60 for predicting no change"}}, "known_limit": "Against 12 measured cases on GaN and SiC, ten of this method's conduction edges were within about 0.8 eV, as often high as low. MgO's was about 3 eV too low, and that of an oxide of Al and Ti 1.5 eV too high. So a change in the barrier for electrons between insulators was no better than predicting none.", "caveats": ["By our own rule, a cell is partly crystallised if its cations' strongest Bragg peak is over half a perfect crystal's. Glassy ones have 0.15 to 0.4 of it, and some lie between.", "The hybrid's gaps of these glasses can miss those of real films by about 2 eV either way. Silica's is 9.9 eV against a measured 8.9 (Afanas'ev and Stesmans, 2000), and MgO's barriers on GaN are 2.3 eV for holes and 0.1 for electrons, against a measured 1.2 and 2.8 (Supardan and colleagues, 2019)."], "quench_ps": 13.8, "partly_crystallised": false, "density_g_cm3": 3.238, "optical_permittivity_zz": 3.319, "gap_ev": {"r2scan": 3.412, "hse06": 4.256, "dielectric_dependent_pbe0": 5.426, "dielectric_dependent_pbe0_with_vibrations": 5.115}, "cations": {"Al": {"anions_around": 4.18, "median_bond_angstrom": 1.823}, "Y": {"anions_around": 6.667, "median_bond_angstrom": 2.329}}, "largest_force_left_ev_angstrom": 0.027, "structure_from_learned_potential": {"lattice_angstrom": [[11.547, 0.0, 0.0], [0.0, 11.547, 0.0], [0.0, 0.0, 11.547]], "sites_fractional": [["Al", 0.3182, 0.4157, 0.004], ["Al", 0.0379, 0.1965, 0.0926], ["Al", 0.66, 0.5742, 0.5525], ["O", 0.9943, 0.2463, 0.9515], ["O", 0.3028, 0.1759, 0.6437], ["Al", 0.2939, 0.8925, 0.6377], ["Al", 0.0144, 0.4051, 0.2457], ["O", 0.0213, 0.5127, 0.5111], ["Al", 0.4192, 0.7356, 0.4458], ["Y", 0.219, 0.4968, 0.491], ["O", 0.9109, 0.9753, 0.8831], ["Al", 0.5147, 0.2047, 0.2062], ["O", 0.7486, 0.1136, 0.9483], ["O", 0.2976, 0.6724, 0.0325], ["Al", 0.1329, 0.9551, 0.1359], ["N", 0.0953, 0.3516, 0.7334], ["Al", 0.9687, 0.2635, 0.6568], ["O", 0.3561, 0.2309, 0.1703], ["N", 0.5749, 0.6841, 0.451], ["O", 0.5898, 0.43, 0.5426], ["O", 0.6284, 0.6521, 0.9531], ["N", 0.9474, 0.9648, 0.6283], ["Al", 0.7904, 0.4414, 0.2354], ["Al", 0.7357, 0.6518, 0.069], ["Al", 0.1682, 0.1048, 0.6367], ["N", 0.983, 0.7392, 0.3822], ["O", 0.371, 0.0404, 0.379], ["Al", 0.4034, 0.1307, 0.7625], ["O", 0.8486, 0.7158, 0.1651], ["Al", 0.2928, 0.1757, 0.0381], ["N", 0.1262, 0.0963, 0.7898], ["N", 0.4074, 0.137, 0.9305], ["Al", 0.8677, 0.4262, 0.4578], ["N", 0.6043, 0.1704, 0.3403], ["O", 0.8501, 0.0494, 0.3956], ["O", 0.1884, 0.8258, 0.7261], ["Al", 0.7501, 0.1273, 0.1089], ["N", 0.4445, 0.6955, 0.8307], ["O", 0.4744, 0.2411, 0.4983], ["O", 0.2941, 0.4883, 0.8693], ["O", 0.4778, 0.0439, 0.1624], ["O", 0.7951, 0.8731, 0.0252], ["Al", 0.7912, 0.4379, 0.7413], ["Al", 0.9771, 0.0405, 0.763], ["O", 0.7196, 0.0006, 0.2038], ["O", 0.583, 0.9334, 0.936], ["Al", 0.3048, 0.6402, 0.8771], ["Al", 0.7044, 0.0502, 0.3508], ["Al", 0.5422, 0.4623, 0.1511], ["Y", 0.2785, 0.6239, 0.227], ["Al", 0.6473, 0.8312, 0.4613], ["Al", 0.1165, 0.2461, 0.8563], ["Al", 0.9484, 0.9075, 0.0158], ["O", 0.1459, 0.5733, 0.6777], ["O", 0.2354, 0.9277, 0.2505], ["Y", 0.5739, 0.2883, 0.9131], ["O", 0.2112, 0.982, 0.5412], ["Y", 0.5264, 0.853, 0.7498], ["O", 0.5353, 0.4443, 0.7943], ["O", 0.9355, 0.7451, 0.7472], ["Al", 0.01, 0.4776, 0.663], ["O", 0.9046, 0.4033, 0.1283], ["O", 0.1469, 0.6612, 0.8805], ["Al", 0.7612, 0.8502, 0.1812], ["Al", 0.8158, 0.4518, 0.008], ["N", 0.7034, 0.587, 0.7203], ["O", 0.4704, 0.4088, 0.0242], ["N", 0.8691, 0.3777, 0.6129], ["Al", 0.3925, 0.9459, 0.2486], ["Al", 0.5947, 0.3268, 0.4041], ["O", 0.9727, 0.3246, 0.3753], ["Al", 0.3298, 0.2772, 0.532], ["Al", 0.5582, 0.7032, 0.2778], ["N", 0.976, 0.9177, 0.181], ["O", 0.3681, 0.9038, 0.0234], ["N", 0.7698, 0.3579, 0.885], ["N", 0.1024, 0.8653, 0.9988], ["Y", 0.2326, 0.9613, 0.8896], ["Al", 0.8364, 0.6413, 0.81], ["N", 0.4384, 0.8045, 0.297], ["Al", 0.7418, 0.9573, 0.9055], ["O", 0.7419, 0.8163, 0.3404], ["Al", 0.2296, 0.4411, 0.7375], ["Al", 0.1451, 0.7203, 0.0209], ["N", 0.8985, 0.1525, 0.1535], ["Al", 0.5003, 0.0997, 0.4373], ["Al", 0.5726, 0.5893, 0.8238], ["O", 0.1271, 0.5107, 0.3093], ["O", 0.2316, 0.2956, 0.9562], ["Al", 0.4954, 0.3761, 0.6625], ["O", 0.2808, 0.4496, 0.1494], ["Al", 0.9824, 0.7635, 0.2259], ["Al", 0.9709, 0.0456, 0.4974], ["O", 0.8948, 0.1737, 0.7564], ["Al", 0.8467, 0.8581, 0.6737], ["N", 0.1617, 0.0925, 0.0633], ["Al", 0.8515, 0.221, 0.8937], ["O", 0.3119, 0.6325, 0.4162], ["O", 0.5191, 0.3644, 0.269], ["N", 0.3399, 0.411, 0.6235], ["O", 0.7265, 0.8868, 0.7674], ["Al", 0.8375, 0.7265, 0.4345], ["O", 0.7402, 0.3797, 0.3673], ["O", 0.6244, 0.2196, 0.0983], ["Al", 0.9435, 0.0505, 0.2652], ["O", 0.4041, 0.8109, 0.5747], ["O", 0.6373, 0.7546, 0.153], ["O", 0.1015, 0.6867, 0.1615], ["O", 0.5137, 0.234, 0.7334], ["N", 0.3819, 0.9748, 0.7433], ["Al", 0.4735, 0.0143, 0.0083], ["O", 0.9226, 0.5235, 0.7748], ["O", 0.7675, 0.8009, 0.5546], ["N", 0.698, 0.4981, 0.1231], ["Al", 0.0875, 0.2303, 0.4122], ["O", 0.9068, 0.5117, 0.3089], ["O", 0.7963, 0.5813, 0.4807], ["Al", 0.2142, 0.0063, 0.3861], ["O", 0.111, 0.298, 0.19], ["Y", 0.4819, 0.7501, 0.0294], ["O", 0.8405, 0.6008, 0.9607], ["N", 0.0743, 0.0751, 0.3588], ["Al", 0.2566, 0.3251, 0.2427], ["O", 0.4806, 0.5969, 0.1936], ["N", 0.2355, 0.3054, 0.4046], ["Al", 0.0924, 0.7108, 0.7466], ["Al", 0.0159, 0.5911, 0.3802], ["N", 0.0495, 0.1761, 0.5577], ["O", 0.6049, 0.9787, 0.4601]]}, "structure_after_r2scan": {"lattice_angstrom": [[11.33, -0.208, -0.14], [-0.208, 11.95, 0.05], [-0.14, 0.05, 11.393]], "sites_fractional": [["Al", 0.3184, 0.4131, 0.0061], ["Al", 0.0385, 0.1935, 0.0926], ["Al", 0.6585, 0.5763, 0.5522], ["O", 0.9956, 0.246, 0.9505], ["O", 0.3028, 0.1781, 0.6436], ["Al", 0.2877, 0.8984, 0.632], ["Al", 0.0166, 0.4025, 0.2451], ["O", 0.0228, 0.5126, 0.5101], ["Al", 0.4155, 0.7388, 0.4457], ["Y", 0.2213, 0.4908, 0.4894], ["O", 0.9071, 0.9791, 0.8822], ["Al", 0.5156, 0.2004, 0.2086], ["O", 0.7443, 0.1124, 0.9434], ["O", 0.3039, 0.6767, 0.0347], ["Al", 0.132, 0.9574, 0.1344], ["N", 0.095, 0.3536, 0.7332], ["Al", 0.9667, 0.2669, 0.6532], ["O", 0.3569, 0.2278, 0.1713], ["N", 0.5728, 0.6896, 0.4572], ["O", 0.5902, 0.4313, 0.5457], ["O", 0.6293, 0.6566, 0.9529], ["N", 0.9458, 0.9704, 0.6301], ["Al", 0.7887, 0.4355, 0.2353], ["Al", 0.7365, 0.647, 0.0712], ["Al", 0.1651, 0.1077, 0.6357], ["N", 0.9895, 0.7335, 0.383], ["O", 0.3744, 0.0344, 0.3824], ["Al", 0.4057, 0.1322, 0.7611], ["O", 0.8516, 0.7185, 0.161], ["Al", 0.2941, 0.1733, 0.0365], ["N", 0.125, 0.1027, 0.7904], ["N", 0.4057, 0.1327, 0.9293], ["Al", 0.8707, 0.4292, 0.4579], ["N", 0.6085, 0.1664, 0.3441], ["O", 0.8498, 0.0441, 0.3923], ["O", 0.1842, 0.8271, 0.7203], ["Al", 0.747, 0.1213, 0.106], ["N", 0.4428, 0.6953, 0.8245], ["O", 0.4776, 0.2368, 0.498], ["O", 0.2896, 0.4917, 0.8768], ["O", 0.4724, 0.0423, 0.1631], ["O", 0.7896, 0.8734, 0.0221], ["Al", 0.791, 0.44, 0.7398], ["Al", 0.9708, 0.0494, 0.763], ["O", 0.7147, 0.9948, 0.2001], ["O", 0.5782, 0.9334, 0.9349], ["Al", 0.3033, 0.6387, 0.8792], ["Al", 0.7019, 0.0466, 0.3471], ["Al", 0.5398, 0.4604, 0.1595], ["Y", 0.2823, 0.6179, 0.226], ["Al", 0.6545, 0.8315, 0.4623], ["Al", 0.1172, 0.2469, 0.8542], ["Al", 0.945, 0.9061, 0.0134], ["O", 0.1524, 0.5721, 0.682], ["O", 0.2319, 0.9298, 0.2532], ["Y", 0.5726, 0.2929, 0.9191], ["O", 0.2044, 0.9895, 0.5405], ["Y", 0.5202, 0.8544, 0.7415], ["O", 0.5324, 0.4495, 0.8033], ["O", 0.9352, 0.7472, 0.7507], ["Al", 0.0124, 0.4767, 0.6649], ["O", 0.9023, 0.3988, 0.1284], ["O", 0.1471, 0.6677, 0.8828], ["Al", 0.7636, 0.8483, 0.1799], ["Al", 0.8145, 0.4519, 0.0079], ["N", 0.7033, 0.5855, 0.7203], ["O", 0.4709, 0.4045, 0.0296], ["N", 0.869, 0.38, 0.614], ["Al", 0.3918, 0.9407, 0.2511], ["Al", 0.596, 0.3198, 0.4084], ["O", 0.975, 0.3272, 0.3765], ["Al", 0.3338, 0.2781, 0.5337], ["Al", 0.5573, 0.7018, 0.2821], ["N", 0.9733, 0.9166, 0.1818], ["O", 0.3632, 0.9028, 0.0189], ["N", 0.7712, 0.3578, 0.8833], ["N", 0.0998, 0.8674, 0.998], ["Y", 0.228, 0.9653, 0.8847], ["Al", 0.8386, 0.6388, 0.81], ["N", 0.4362, 0.8004, 0.2918], ["Al", 0.7384, 0.9593, 0.9023], ["O", 0.7472, 0.814, 0.3402], ["Al", 0.2331, 0.442, 0.7396], ["Al", 0.1516, 0.7304, 0.0223], ["N", 0.898, 0.1468, 0.1511], ["Al", 0.5043, 0.0973, 0.443], ["Al", 0.5709, 0.5929, 0.8234], ["O", 0.128, 0.51, 0.3052], ["O", 0.2375, 0.2924, 0.9544], ["Al", 0.4984, 0.3822, 0.6694], ["O", 0.2836, 0.4454, 0.1515], ["Al", 0.9881, 0.7661, 0.2266], ["Al", 0.9699, 0.0488, 0.4974], ["O", 0.8904, 0.1773, 0.7535], ["Al", 0.8493, 0.8595, 0.6778], ["N", 0.159, 0.0926, 0.0639], ["Al", 0.8483, 0.2234, 0.8921], ["O", 0.3093, 0.6316, 0.4195], ["O", 0.5204, 0.3558, 0.2713], ["N", 0.3413, 0.4083, 0.6259], ["O", 0.7212, 0.8898, 0.7623], ["Al", 0.8417, 0.7233, 0.4359], ["O", 0.7403, 0.3771, 0.3701], ["O", 0.6254, 0.2138, 0.0995], ["Al", 0.9426, 0.0469, 0.2618], ["O", 0.3955, 0.8192, 0.569], ["O", 0.6378, 0.7478, 0.1552], ["O", 0.1086, 0.6949, 0.1641], ["O", 0.5144, 0.2426, 0.7374], ["N", 0.3827, 0.9803, 0.7368], ["Al", 0.4706, 0.0134, 0.0072], ["O", 0.9258, 0.5289, 0.7722], ["O", 0.776, 0.7964, 0.5558], ["N", 0.6968, 0.4955, 0.122], ["Al", 0.0866, 0.2312, 0.4079], ["O", 0.9068, 0.5077, 0.3083], ["O", 0.7948, 0.582, 0.4781], ["Al", 0.2138, 0.0116, 0.3843], ["O", 0.1104, 0.2966, 0.1906], ["Y", 0.4875, 0.7615, 0.0232], ["O", 0.8413, 0.5957, 0.9619], ["N", 0.0752, 0.0804, 0.3567], ["Al", 0.2618, 0.3213, 0.2421], ["O", 0.4833, 0.5867, 0.2103], ["N", 0.239, 0.3057, 0.4039], ["Al", 0.0931, 0.7094, 0.7446], ["Al", 0.0192, 0.5903, 0.3759], ["N", 0.0457, 0.1799, 0.556], ["O", 0.6078, 0.9732, 0.4593]]}, "run_times": ["r²SCAN and HSE06 on the channel's crystal in our DFT code (8 atoms): 8 s on 16 vCPUs (Intel Xeon).", "melt and quench of the insulator on the channel with PET-MAD, 10 runs (296 atoms): 1,371 to 2,612 s each on 16 vCPUs (AMD EPYC).", "r²SCAN relaxation of the stack in our DFT code, 10 runs (392 atoms): 145 to 282 s each on 16 vCPUs (AMD EPYC).", "melt, quench and vibrations of the glass with PET-MAD, on its energy's gradient, 6 runs (129 atoms): 4,105 to 6,930 s each on 4 vCPUs (AMD EPYC).", "r²SCAN relaxation of the glass in our DFT code, 6 runs (129 atoms): 96 to 263 s each on 16 vCPUs (AMD EPYC, Intel Xeon).", "levels of the glass in our DFT code, once with HSE06 and twice with dielectric-dependent PBE0, 6 runs (129 atoms): 146 to 419 s each on 16 vCPUs (AMD EPYC, Intel Xeon)."]}